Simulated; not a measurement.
{"formula": "Pd8Sn2Sb", "space_group": "C2/m", "property": "orbital make-up of the electronic states", "method": {"name": "r²SCAN, with Löwdin's projections of the states", "program": "our DFT code", "known_error": "In our tests on 61 crystals, our DFT code and VASP agreed within 0.05 eV on a centre and 1 point on a share nine times in ten, but another choice of orbitals often changes a share by 10 to 60% of itself, and typically moves a centre by 0.1 eV, or by 0.3 for an early metal's d and 0.7 for a metal's p."}, "notes": ["Our DFT code projects the states on free atoms' orbitals, made orthogonal by Löwdin's method, and our own script averages over energy, so counts and shares are approximate.", "A shell's centre is the mean energy of the middle 80% of its filled states, over all its element's atoms, and its marks are the means around their 10% and 90% points. Its count includes its share of the bonds, so a formally empty shell has one too.", "Energies are from the Fermi level, and states are counted down to −12 eV, or −17 for Sn 5s, Sn 5p, Sb 5s and Sb 5p. A shell may have gaps between its marks, so its centre is a mean and needn't be a level. Weight in a distant band can pull a mark far out, and the centre too.", "Densities of states are of both spins, and are converged to about 5%, except beside narrow peaks and in dips. Those at the Fermi level are averaged over about 0.1 eV, so beside a steep edge they take in its tail.", "The rest of the states lies in shells that aren't named, such as most elements' outer s, or in no orbital, as between the atoms. Most metals' empty p shells aren't projected on, so their neighbours' counts and shares take in part of that weight.", "These states are calculated without spin–orbit coupling, which would split Sb 5p and Sn 5p."], "structure": {"cell": {"a": 14.685, "b": 4.186, "c": 6.244, "beta": 107.31}, "sites": [["Pd", "4i", 0.0912, 0, 0.4527], ["Pd", "4i", 0.1694, 0, 0.9288], ["Pd", "4i", 0.3311, 0, 0.7648], ["Pd", "4i", 0.4707, 0, 0.2482], ["Sn", "4i", 0.3009, 0, 0.3282], ["Sb", "2a", 0, 0, 0]], "relaxed_in": "r²SCAN", "starting_structure": "a calculated one from the Alexandria database"}, "values": {"filled_shells": {"Pd 4d": {"electrons_per_atom": 9.4, "centre_eV": -2.9, "lower_mark_eV": -4.8, "upper_mark_eV": -1.2}, "Sn 5s": {"electrons_per_atom": 1.4, "centre_eV": -8.12, "lower_mark_eV": -9.6, "upper_mark_eV": -2.0}, "Sn 5p": {"electrons_per_atom": 2.5, "centre_eV": -3.94, "lower_mark_eV": -5.9, "upper_mark_eV": -0.7}, "Sb 5s": {"electrons_per_atom": 1.5, "centre_eV": -10.33, "lower_mark_eV": -11.2, "upper_mark_eV": -3.4}, "Sb 5p": {"electrons_per_atom": 3.2, "centre_eV": -4.47, "lower_mark_eV": -6.0, "upper_mark_eV": -0.8}}, "states_at_the_fermi_level_per_eV_per_atom": 0.39, "mean_states_per_eV_per_atom_in_ranges_from_the_fermi_level": {"−1.5 to 0 eV": 0.81, "−0.3 to 0 eV": 0.43, "0 to 0.3 eV": 0.35, "0 to 1.5 eV": 0.32}, "shares_at_the_fermi_level_percent": {"Pd 4d": 51, "Sn 5p": 18, "Sb 5p": 11, "Sn 5s": 5, "Sb 5s": 2, "the rest": 13}, "states_at_the_fermi_level_per_eV_per_atom_of_its_element": {"Pd 4d": 0.28, "Sn 5s": 0.11, "Sn 5p": 0.39, "Sb 5s": 0.078, "Sb 5p": 0.46}}, "ground_state": {"method": "r²SCAN", "program": "our DFT code", "energy_above_hull_meV_per_atom": 42, "magnetic_order": "none"}, "notes_on_the_results": {"notes": ["Within 1.5 eV of the Fermi level the density of states, per eV and atom and averaged over about 0.1 eV, is highest (1.74) at −1.45 eV. Within 1.5 eV of the Fermi level it is lowest (0.27) at +1.25 eV."]}, "run_times": {"this_property": ["Our DFT code, r²SCAN single point with density of states (11 atoms, 486 k-points, 2,816-point k-mesh for the density of states): 2.2 min on 16 vCPUs (Intel Xeon)."]}}